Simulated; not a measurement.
{"material": "amorphous Hf₅₇Ba₄₃ oxide", "nominal_atomic_percent": {"Ba": 16.73, "Hf": 22.18, "O": 61.09}, "how_its_cells_were_made": "The learned potential PET-MAD-S 1.6 cooled 6 melts of about 99 atoms (starting temperature 4300 to 4500 K) at 96 to 99 K/ps, with its pressure corrected to DFT's, to 45% of their starting temperature, and then to 300 K in a few ps. VASP, in r²SCAN+rVV10 without spin, then relaxed each glass's atoms and volume at 0 K. Springs kept the hot anions from pairing. So fast a quench leaves more disorder than a real glass has, and the composition may really crystallise or unmix.", "cell": "Number 1 of 6. One cell's values scatter about the glass's.", "atoms_in_the_cell": {"Ba": 17, "Hf": 22, "O": 61}, "structure": {"method": "A learned potential's quench, last relaxed in r²SCAN+rVV10 by our DFT code.", "cubic_cell_side_angstrom": 11.885, "positions_angstrom": {"Ba": [[7.05, 10.52, 0.44], [11.55, 6.6, 5.63], [9.92, 6.96, 9.86], [4.65, 7.21, 0.49], [2.77, 9.34, 2.57], [9.72, 4.04, 3.56], [9.63, 0.15, 9.26], [0.09, 0.96, 1.15], [4.89, 4.62, 4.31], [3.64, 11.49, 6.46], [6.46, 8.32, 8.13], [2.44, 6.13, 9.66], [0.37, 1.39, 5.46], [3.48, 7.52, 6.04], [3.35, 3.31, 0.03], [3.73, 1.17, 3.34], [10.58, 8.99, 1.98]], "Hf": [[3.74, 9.57, 9.62], [11.38, 3.38, 10.4], [7.29, 1.85, 6.11], [6.36, 7.77, 3.72], [0.4, 10.2, 4.92], [9.25, 0.06, 2.97], [11.8, 5.87, 0.69], [1.56, 4.4, 2.98], [1.69, 1.24, 9.18], [0.53, 9.74, 8.06], [2.04, 4.3, 6.59], [4.27, 2.85, 7.76], [1.03, 9.61, 11.24], [7.66, 5.64, 6.4], [9.42, 9.15, 7.13], [3.69, 11.64, 0.12], [6.94, 10.9, 4.86], [5.75, 1.07, 9.84], [6.44, 4.79, 10.13], [10.32, 3.46, 7.46], [8.86, 2.96, 0.4], [8.04, 6.36, 1.31]], "O": [[5.26, 3.17, 9.47], [8.72, 7.42, 6.5], [7.11, 5.57, 8.3], [10.94, 10.45, 6.53], [3.67, 1.07, 8.74], [5.6, 9.43, 4.67], [2.13, 11.48, 10.48], [10.99, 11.43, 3.75], [3.37, 3.58, 2.63], [8.31, 0.78, 4.68], [4.71, 7.96, 9.94], [9.84, 6.83, 0.76], [0.08, 3.77, 6.28], [7.0, 3.74, 5.63], [10.13, 1.92, 11.08], [11.14, 8.17, 7.79], [2.18, 5.2, 4.72], [11.6, 2.21, 8.6], [1.13, 2.29, 10.86], [11.54, 10.23, 9.88], [1.19, 11.75, 7.77], [10.07, 4.41, 9.12], [11.68, 5.58, 2.77], [4.62, 7.08, 3.25], [1.64, 6.09, 7.29], [1.86, 8.8, 9.31], [5.0, 11.02, 10.28], [4.7, 5.26, 10.93], [1.96, 11.27, 4.33], [4.95, 1.31, 11.65], [8.75, 9.21, 8.93], [3.08, 9.43, 11.74], [0.39, 7.77, 11.88], [9.47, 11.15, 1.18], [4.26, 9.49, 7.72], [4.11, 4.7, 6.94], [6.16, 6.71, 5.57], [5.79, 0.63, 5.11], [9.17, 1.88, 2.09], [7.44, 3.32, 10.96], [0.33, 8.59, 3.91], [0.27, 5.26, 10.64], [2.34, 3.29, 8.47], [7.32, 6.25, 11.3], [6.01, 1.53, 7.63], [6.81, 8.01, 1.68], [7.95, 10.37, 3.25], [7.45, 0.35, 10.34], [0.71, 10.34, 1.13], [7.84, 10.32, 6.49], [0.52, 2.76, 3.26], [1.8, 5.27, 1.11], [4.64, 10.9, 1.69], [8.05, 4.41, 1.61], [3.04, 2.38, 6.0], [7.94, 6.44, 3.45], [9.5, 4.81, 6.16], [9.02, 2.0, 7.14], [2.59, 0.95, 1.17], [1.58, 9.32, 6.34], [10.58, 4.11, 0.41]]}}, "density": {"method": "The volume that VASP's r²SCAN+rVV10 gave after the learned potential's quench.", "known_error": "It was 4% from the measured density (root mean square) in 45 oxide glasses and dense films.", "g_per_cm3": 7.16}, "thermal_conductivity": {"method": "Calculated by the harmonic theory of Allen and Feldman, in r²SCAN+rVV10 without spin, by our plane-wave PAW DFT code. That relaxed the cell's atoms again at its volume, to 0.003 eV/Å, and found its force constants by perturbation theory, at 500 eV and Γ. They were interpolated to 4×4×4 wavevectors, with the long-ranged forces of the Born charges. A mode's diffusivity sums its couplings to the others by the heat flux, and we gave that sum's delta function a Gaussian's standard deviation of 0.85 meV, which is four spacings of the lower half of the modes. The modes have Bose–Einstein statistics, and the structure is frozen at every temperature. Anharmonicity, the long free paths of sound waves, any electrons' heat and a film's interfaces are left out.", "known_error": "It usually reads low, and it failed its check on films. For about 55 bulk oxide glasses at room temperature, it gave a median 0.8 of the measured value, and 0.65 to 1.1 for eight in ten. About a quarter of those were measured as diffusivities, which we multiplied by our own heat capacities. For 19 oxide and nitride films the median was 0.8 too, but that range was 0.5 to 1.6, and it predicted the changes between one laboratory's films no better than assuming none. In–Zn and In–Ga–Zn oxides read 0.45 to 0.75, and no oxide of Hf or Zr could be checked. Other temperatures are nearly unchecked, and the cold values can be much lower still, as Si₃N₄'s was at 100 K.", "at_300_k_w_per_m_k": 0.563, "along_x_y_and_z_at_300_k_w_per_m_k": [0.542, 0.572, 0.576], "by_temperature_w_per_m_k": {"100 K": 0.34, "150 K": 0.428, "200 K": 0.49, "250 K": 0.533, "300 K": 0.563, "400 K": 0.6, "500 K": 0.62, "600 K": 0.632}}, "dielectric_response": {"method": "Perturbation theory in r²SCAN+rVV10 by our DFT code, on a shifted 2×2×2 mesh, with the ions' part from the harmonic modes at Γ. One soft mode can dominate that part in a cell.", "known_error": "These weren't themselves checked against measurements. In 356 oxide cells both constants were a median 2% above those of a method in VASP, whose static constant erred by about 25% against measured oxides. That one was 1.6 to 1.8 times too high for five of nine films with much La or Zr, and only 0.4 to 0.6 of the four highest measured constants, those of Nb₂O₅, SrTa₂O₆, LaLuO₃ and a bismuth borate.", "electronic_dielectric_constant": 3.69, "static_dielectric_constant": 15.2, "mean_born_charges_e": {"Ba": 2.74, "Hf": 4.45, "O": -2.37}}, "run_times": ["r²SCAN+rVV10 relaxation, perturbation theory with a field and Allen–Feldman sums in our DFT code (100 atoms): 1,088 s on 16 vCPUs (AMD EPYC)."]}